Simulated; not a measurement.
{"formula": "Cr2Ni6Ru", "space_group": "C2/m", "property": "orbital make-up of the electronic states", "method": {"name": "r²SCAN, with Löwdin's projections of the states", "program": "our DFT code", "known_error": "In our tests on 61 crystals, our DFT code and VASP agreed within 0.05 eV on a centre and 1 point on a share nine times in ten, but another choice of orbitals often changes a share by 10 to 60% of itself, and typically moves a centre by 0.1 eV, or by 0.3 for an early metal's d and 0.7 for a metal's p."}, "notes": ["Our DFT code projects the states on free atoms' orbitals, made orthogonal by Löwdin's method, and our own script averages over energy, so counts and shares are approximate.", "A shell's centre is the mean energy of the middle 80% of its filled states, over all its element's atoms, and its marks are the means around their 10% and 90% points. Its count includes its share of the bonds, so a formally empty shell has one too.", "Energies are from the Fermi level, and states are counted down to −12 eV, or −17 for Cr 3d. A shell may have gaps between its marks, so its centre is a mean and needn't be a level. Weight in a distant band can pull a mark far out, and the centre too.", "Densities of states are of both spins, and are converged to about 5%, except beside narrow peaks and in dips. Those at the Fermi level are averaged over about 0.1 eV, so beside a steep edge they take in its tail.", "The rest of the states lies in shells that aren't named, such as most elements' outer s, or in no orbital, as between the atoms. Most metals' empty p shells aren't projected on, so their neighbours' counts and shares take in part of that weight.", "The remaining notes are on the crystal's structure and ground state.", "r²SCAN puts the magnetic metals Cr, Fe and Co too low in energy beside many of their compounds, so one that has been made can seem unstable, most of all where that element is among its competing phases.", "r²SCAN can give a metal moments that are too large, or that the real one lacks, and can choose the wrong order."], "caution": "The crystal's structure or ground state is in some doubt; see the notes after the results.", "structure": {"cell": {"a": 10.78, "b": 3.553, "c": 5.639, "beta": 108.65}, "sites": [["Cr", "4i", 0.4436, 0, 0.6699], ["Ni", "4i", 0.1146, 0, 0.6682], ["Ni", "4i", 0.2252, 0, 0.3334], ["Ni", "4i", 0.3286, 0, 0.9989], ["Ru", "2a", 0, 0, 0]], "relaxed_in": "r²SCAN", "starting_structure": "a calculated one from the Alexandria database"}, "values": {"filled_shells": {"Cr 3d": {"electrons_per_atom": 5.0, "centre_eV": -2.36, "lower_mark_eV": -4.6, "upper_mark_eV": -0.5}, "Ni 3d": {"electrons_per_atom": 8.8, "centre_eV": -2.11, "lower_mark_eV": -4.0, "upper_mark_eV": -0.6}, "Ru 4d": {"electrons_per_atom": 7.3, "centre_eV": -3.36, "lower_mark_eV": -5.1, "upper_mark_eV": -0.9}}, "states_at_the_fermi_level_per_eV_per_atom": 1.06, "mean_states_per_eV_per_atom_in_ranges_from_the_fermi_level": {"−1.5 to 0 eV": 1.72, "−0.3 to 0 eV": 1.22, "0 to 0.3 eV": 0.97, "0 to 1.5 eV": 0.73}, "shares_at_the_fermi_level_percent": {"Ni 3d": 68, "Cr 3d": 17, "Ru 4d": 8, "the rest": 7}, "states_at_the_fermi_level_per_eV_per_atom_of_its_element": {"Cr 3d": 0.8, "Ni 3d": 1.08, "Ru 4d": 0.78}}, "ground_state": {"method": "r²SCAN", "program": "our DFT code", "energy_above_hull_meV_per_atom": 53, "magnetic_order": "antiferromagnetic"}, "notes_on_the_results": {"notes": ["Within 1.5 eV of the Fermi level the density of states, per eV and atom and averaged over about 0.1 eV, is highest (2.20) at the lower end of that range. Within 1.5 eV of the Fermi level it is lowest (0.49) at +1.05 eV.", "The remaining notes are on the crystal's structure and ground state.", "The ground state leaves out spin–orbit coupling, which is strong on Ru, and can change or remove the moments, and with them the order and any gap."]}, "run_times": {"this_property": ["Our DFT code, r²SCAN single point with density of states (18 atoms, 11×11×11 k-mesh, 20×20×20 k-mesh for the density of states, spin-polarised): 21 min on 16 vCPUs (AMD EPYC)."]}}